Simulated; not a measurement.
{"formula": "C22H30MgO10", "space_group": "P-1", "property": "refractive index and optical absorption", "method": {"name": "r²SCAN+rVV10 by independent particles, moved to HSE06's gap, without excitons, local fields, phonons or spin–orbit coupling", "program": "dft", "known_error": "In our tests on three crystals of molecules or rare-gas atoms the refractive index was 6 to 9% too high, partly because their relaxed cells are denser than the measured ones."}, "notes": ["Local fields, which are strong in a molecule or a molecular ion, would lower the index most along its bonds, and can halve the birefringence, though they hardly changed a carbonate's.", "The onsets rest on HSE06's gap, which is too narrow in such crystals, and leave out excitons, which lower a real edge and so take back much of that error, or reverse it. In our two tests, that gap lay 0.3 and 0.4 eV above the measured edge of absorption.", "Coordinates of k are in the reciprocal axes of the conventional cell.", "The remaining notes are on the crystal's structure and ground state.", "In a crystal of molecules, the gap in r²SCAN+rVV10 was typically 35 to 45% narrower than by G₀W₀ in our tests."], "structure": {"cell": {"a": 8.09, "b": 8.243, "c": 9.313, "alpha": 100.71, "beta": 90.97, "gamma": 114.49}, "sites": [["Mg", "1a", 0, 0, 0], ["H", "2i", 0.0092, 0.683, 0.4931], ["H", "2i", 0.0117, 0.1545, 0.5987], ["H", "2i", 0.0296, 0.2239, 0.2594], ["H", "2i", 0.1047, 0.5879, 0.8846], ["H", "2i", 0.167, 0.9338, 0.7596], ["H", "2i", 0.1461, 0.5849, 0.6985], ["H", "2i", 0.2068, 0.875, 0.4695], ["H", "2i", 0.2085, 0.45, 0.7956], ["H", "2i", 0.3119, 0.1915, 0.5938], ["H", "2i", 0.3933, 0.3121, 0.874], ["H", "2i", 0.3769, 0.5964, 0.05], ["H", "2i", 0.4428, 0.4758, 0.1599], ["H", "2i", 0.5118, 0.7863, 0.522], ["H", "2i", 0.4693, 0.4107, 0.5753], ["H", "2i", 0.4805, 0.8243, 0.8557], ["C", "2i", 0.0719, 0.7742, 0.419], ["C", "2i", 0.0793, 0.658, 0.2687], ["C", "2i", 0.1067, 0.5016, 0.7811], ["C", "2i", 0.1333, 0.7913, 0.1657], ["C", "2i", 0.2251, 0.5959, 0.3003], ["C", "2i", 0.319, 0.9244, 0.1813], ["C", "2i", 0.3725, 0.0849, 0.1241], ["C", "2i", 0.4236, 0.7141, 0.2876], ["C", "2i", 0.4608, 0.902, 0.2595], ["C", "2i", 0.4538, 0.2745, 0.5809], ["C", "2i", 0.4657, 0.6117, 0.1461], ["O", "2i", 0.0094, 0.7879, 0.0824], ["O", "2i", 0.0439, 0.9029, 0.7889], ["O", "2i", 0.186, 0.451, 0.3374], ["O", "2i", 0.272, 0.1325, 0.0564], ["O", "2i", 0.3834, 0.9736, 0.7062]], "relaxed_in": "r²SCAN+rVV10", "starting_structure": "a measured one from the Crystallography Open Database"}, "values": {"refractive_index_at_long_wavelengths": 1.65, "electronic_permittivity": 2.72, "refractive_index_at_589_nm": 1.68, "refractive_index_at_589_nm_by_polarisation": {"at 38° from c": 1.54, "at 48° from b": 1.73, "at 35° from a": 1.76}, "birefringence_at_long_wavelengths": 0.196, "birefringence_at_589_nm": 0.222, "abbe_number": 29, "onset_of_direct_absorption_at_1_per_μm_eV": 4.52, "onset_above_band_gap_eV": 0.05, "onset_of_direct_absorption_at_10_per_μm_eV": 4.62, "direct_absorption_at_589_nm_per_μm": 0, "efficiency_of_an_ideal_solar_cell_0.5_μm_thick_by_direct_absorption_percent": 0.0}, "ground_state": {"method": "r²SCAN+rVV10", "program": "dft", "energy_above_hull_meV_per_atom": 152, "magnetic_order": "none"}, "notes_on_the_results": {"notes": ["Every transition is moved up by 1.03 eV, which makes the least direct gap 4.47 eV, as in HSE06. That is also its band gap.", "The transition across r²SCAN+rVV10's least direct gap, at the zone-boundary point k = (0, 0.5, 0), is forbidden or nearly so: its Kane energy 2|p|²/m is under 0.01 eV. The first transition at that point whose mean Kane energy is 1 eV or more lies 0.70 eV higher.", "Some polarisation reaches 1 per μm at 4.49 eV, and at 4.98 eV all of them do, a spread of 0.49 eV. The first polarisation lies at 44° from b and the last at 32° from c, 73° apart.", "Up to 11 eV, the mean ε₂, smoothed by 0.1 eV, has peaks of 1.5 at 4.7 eV, 3.7 at 5.2 eV, 0.88 at 5.8 eV and 1.7 at 8.4 eV.", "The remaining notes are on the crystal's structure and ground state.", "Its volume ends 6% smaller than in the measured structure from which it began. The calculation leaves out thermal and zero-point expansion."]}, "run_times": {"this_property": ["HSE06 single point with band energies (63 atoms, 12 k-points, bands at 8 k-points): 51 s on 16 vCPUs (Intel Xeon).", "r²SCAN+rVV10 single point with independent-particle optics (63 atoms, 48 k-points, 236 bands, k·p interpolation between the k-points): 1.8 min on 16 vCPUs (Intel Xeon).", "r²SCAN+rVV10 single point with independent-particle optics (63 atoms, 48 k-points, 1 k-point for the optics, 86 empty bands): 55 s on 16 vCPUs (Intel Xeon).", "Together these used 57 vCPU-minutes."]}}